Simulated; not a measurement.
{"formula": "Rb2TiO3", "space_group": "Cmce", "property": "elastic stiffness", "method": {"name": "r²SCAN, from the stresses under strains of about 1% with the atoms relaxed, at 0 K", "program": "dft", "known_error": "In our tests of r²SCAN on semiconductors and insulators without moments, the bulk modulus was typically 6% from the measured one (167 crystals), and the shear modulus 4%, mostly too high (57)."}, "notes": ["The constants are the independent ones, in Voigt's notation, with x along a and y in the plane of a and b.", "The first three moduli are a polycrystal's, as Hill's means of Reuss's and Voigt's bounds, and they give the sound speeds and the Debye temperature. The hydrostatic bulk modulus is a single crystal's, in the limit of zero pressure. The minimum conductivity is Cahill's estimate of what vibrations alone would carry in the same solid fully disordered, at high temperature, and isn't the crystal's.", "An elastically stable crystal can still have unstable vibrations.", "The remaining notes are on the crystal's structure and ground state.", "A real form can lie above another if it is made at high pressure or temperature. DFT can also misrank two forms, as r²SCAN puts rutile above anatase, and hcp Co above bcc.", "In a wide-gap oxide of Ti, V, Nb, Ta, Mo or W, the gap in r²SCAN is typically 0 to 15% below the measured edge of absorption, by our tests."], "structure": {"cell": {"a": 6.008, "b": 11.936, "c": 13.338}, "sites": [["Rb", "8f", 0, 0.0578, 0.1368], ["Rb", "8f", 0, 0.131, 0.5738], ["Ti", "8f", 0, 0.2456, 0.33], ["O", "8e", 0.25, 0.2775, 0.25], ["O", "8f", 0, 0.1018, 0.362], ["O", "8f", 0, 0.1684, 0.9378]], "relaxed_in": "r²SCAN", "starting_structure": "a calculated one from the Materials Project"}, "values": {"bulk_modulus_GPa": 34.7, "shear_modulus_GPa": 16.7, "young_modulus_GPa": 43.1, "poisson_ratio": 0.29, "elastically_stable": true, "elastic_constants_GPa": {"C11": 85.9, "C12": 16.9, "C13": 16.6, "C22": 58.4, "C23": 20.5, "C33": 62.9, "C44": 10.5, "C55": 17.7, "C66": 10.8}, "density_g_per_cm3": 3.71, "hydrostatic_bulk_modulus_GPa": 34.4, "bulk_modulus_bounds_GPa": [34.4, 35.0], "shear_modulus_bounds_GPa": [15.3, 18.0], "universal_anisotropy_index": 0.91, "bulk_over_shear_modulus": 2.09, "young_moduli_along_x_y_z_GPa": [79.0, 50.1, 54.3], "linear_compressibilities_along_x_y_z_per_TPa": [7.43, 11.4, 10.2], "longitudinal_sound_speed_km_per_s": 3.92, "transverse_sound_speed_km_per_s": 2.12, "mean_sound_speed_km_per_s": 2.37, "debye_temperature_K": 260, "minimum_lattice_thermal_conductivity_W_per_m_K": 0.62}, "ground_state": {"method": "r²SCAN", "program": "dft", "energy_above_hull_meV_per_atom": 6, "magnetic_order": "none"}, "notes_on_the_results": {"notes": ["The remaining notes are on the crystal's structure and ground state.", "The crystal lies 6 meV per atom above another structure of this formula, one built by analogy with a form of K₂TiO₃, in space group Cmcm."]}, "run_times": {"this_property": ["r²SCAN relaxation in a fixed cell for the elastic constants, 7 runs (24 atoms, 48 k-points): from 42 s (2 steps) to 2.3 min (5 steps) on 4 vCPUs, summing to 8.2 min."]}}